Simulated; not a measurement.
{"formula": "Zr5AgSb3", "space_group": "P6_3/mcm", "property": "surface energy and work function", "of": {"face": "(0 0 0 1)", "terminations": ["Zr3Sb3, with Zr2Ag at 1.47 Å beneath it as cut", "Zr2Ag, with Zr3Sb3 at 1.47 Å beneath it as cut"]}, "method": {"name": "r²SCAN on a slab", "program": "dft", "known_error": "In our r²SCAN tests, work functions were 0.2 eV too low on average and up to 0.7 (37 faces of 16 crystals), and five elements' mean surface energies within 21% of measurement; compounds' are untested."}, "notes": ["The surface stress is rough: in our test on one face of a metal, it went from 0.8 to 1.9 N/m with the mesh and the thickness.", "The cut breaks 18.3 Zr–Sb (3.07 to 3.09 Å), 12.2 Zr–Zr (2.94 to 3.49 Å), 4.6 Zr–Ag (2.84 Å) and 1.5 Ag–Ag (2.94 Å) bonds per nm², for the two new faces together.", "The slab's two sides differ, so its energy and stress are their means, and any pair of numbers is in the order of the terminations.", "The slab is bare and stoichiometric. A learned potential (PET-OMat) chose its cut and starting positions, from which r²SCAN relaxed it, with its middle held. A reconstruction may have been missed, and no other thickness was tried.", "The values leave out spin–orbit coupling."], "structure": {"cell": {"a": 8.707, "c": 5.882}, "sites": [["Zr", "4d", "1/3", "2/3", 0], ["Zr", "6g", 0.2789, 0, 0.25], ["Ag", "2b", 0, 0, 0], ["Sb", "6g", 0.6201, 0, 0.25]], "relaxed_in": "r²SCAN", "starting_structure": "a calculated one from the Materials Project", "slab": {"atoms": 36, "thickness_A": 11.8, "surface_cell": {"a": 8.71, "b": 8.71, "gamma": 120.0}}}, "values": {"mean_surface_energy_J_per_m2": 1.43, "work_function_eV": [3.73, 3.18], "mean_tensile_surface_stress_averaged_over_directions_N_per_m": 1.8, "outer_atoms_move_out_from_slab_middle_A": [{"Zr": -0.19, "Sb": 0.08}, {"Zr": -0.16, "Ag": -0.01}]}, "ground_state": {"method": "r²SCAN", "program": "dft", "energy_above_hull_meV_per_atom": 0, "magnetic_order": "none"}, "notes_on_the_results": {"notes": ["Another cut of this face gives 1.41 J/m²."]}, "run_times": {"this_property": ["The learned potential PET-OMat, first guess at the structure, which DFT may not use (18 atoms): 9 s on 4 vCPUs (Intel Xeon).", "The learned potential PET-OMat, screening and relaxations of candidate slabs, 3 runs (at most 112 atoms): from 58 s (1 face) to 3.6 min (12 faces) on 16 vCPUs (AMD EPYC), summing to 6.4 min.", "r²SCAN relaxation in a fixed cell, 5 runs (cell with vacuum): from 27 s (36 atoms, 35 k-points, 5 steps) to 15 min (108 atoms, 12 k-points, 8 steps) on 16 vCPUs, summing to 22 min.", "r²SCAN single point, 10 runs: from 13 s (18 atoms, 588 k-points) to 4.1 min (36 atoms, 336 k-points) on 16 vCPUs, summing to 17 min.", "Together these used 12 vCPU-hours.", "These runs were for 5 cuts of its faces together."]}}